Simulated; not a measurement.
{"material": "amorphous Al₈₅Si₁₅ oxide", "family": "optical oxide films and glasses", "design": {"base": "Al", "second": "Si", "second_percent": 15, "third": null, "third_percent": 0, "fourth": null, "fourth_percent": 0}, "nominal_atomic_percent": {"Al": 33.01, "O": 61.17, "Si": 5.83}, "method": "One cell of this glass, which learned potentials quenched from the melt and DFT then relaxed. One cell's values scatter about the glass's. Springs kept the hot anions from pairing. So fast a quench leaves more disorder than a real glass has, and the composition may really crystallise or unmix. VASP then calculated the cells in r²SCAN+rVV10 at one k-point, without spin. A cell counts as relaxed if no force is over 0.15 eV/Å. A learned potential proposes how the ions follow a strain or a field, and directions in which it slides are pinned. That can leave one cell's modulus a fifth too high. The moduli are Voigt's averages, an upper bound. Neighbours are counted within 1.32 times the cation's usual distance to its three nearest anions, and their means are over the cations. The mean bond length averages each kind of bond's median. The formation energy is from the elements' crystals and molecules, whose runs had their own cutoff and k-meshes, with no correction. The electrons' responses are plain r²SCAN's. The spectrum is of independent electrons on a finer mesh, with the empty bands raised by HSE06's shift. Tauc's line is fitted where α is 30,000 to 200,000 per cm, and no gap is given where it ends well below the cells' lowest transitions. The index is at 633 nm, from ε∞ in a finite field, with that spectrum's dispersion.", "check_against_measurements": {"summary": "Against measurements on dense films and bulk glasses of oxides and oxynitrides, this method's mean error, and its root-mean-square error in a change, were: density 1% low and 5% (45 cases); Young's modulus 18% low and 21% (29 cases); index 1% high and 3% (34 cases); dielectric constant κ 3% low and 37% (76 cases); Tauc gap 13% low and 23% (31 cases, and 1 with no value). Over amorphous materials of all sorts, they were 1% high and 2% for 50 bond lengths, and 1% high and 13% for 53 coordination numbers. No formation energy or thermal conductivity was compared.", "properties": {"density": {"bar": "met", "least_change_taken_as_resolved": "12%"}, "Young's modulus": {"bar": "missed, with an error in a change of 21% (23% among films), against a bar of 11% and 64% for predicting no change", "least_change_taken_as_resolved": "26%"}, "refractive index": {"bar": "missed, with an error in a change of 4.1% among films, against a bar of 3.5% and 19% for predicting no change", "least_change_taken_as_resolved": "7%"}, "dielectric constant κ": {"bar": "missed, with an error in a change of 37% (45% among films), against a bar of 15% and 90% for predicting no change", "least_change_taken_as_resolved": "57%"}, "Tauc gap": {"bar": "missed, with an error in a change of 23%, against a bar of 9% and 39% for predicting no change", "least_change_taken_as_resolved": "26%"}, "mean bond length": {"bar": "missed, with an error in a change of 2.7% among films, against a bar of 2% and 22% for predicting no change", "least_change_taken_as_resolved": "4%"}, "mean coordination number": {"bar": "missed, with an error in a change of 13% (15% among films), against a bar of 10% and 69% for predicting no change", "least_change_taken_as_resolved": "17%"}}}, "atoms_in_the_cell": {"Al": 34, "O": 63, "Si": 6}, "density_g_per_cm3": 3.095, "youngs_modulus_gpa": 146.483, "mean_coordination": 4.575, "mean_bond_length_angstrom": 1.798, "formation_energy_ev_per_atom": -3.17, "static_dielectric_constant": 8.965, "refractive_index": 1.657, "tauc_gap_ev": 5.692, "bulk_modulus_gpa": 106.628, "shear_modulus_gpa": 57.624, "electronic_dielectric_constant": 2.708, "hse06_gap_between_levels_at_gamma_ev": 5.37, "failures": [], "structure_from_the_learned_potential": {"cubic_cell_side_angstrom": 10.42, "positions_angstrom": {"Al": [[3.074, 8.007, 8.94], [9.206, 3.176, 0.059], [1.057, 4.577, 9.1], [8.127, 8.003, 10.145], [1.582, 4.666, 4.734], [1.307, 7.168, 3.401], [4.284, 0.807, 3.499], [4.515, 3.592, 4.658], [2.159, 4.112, 1.525], [7.459, 9.731, 2.175], [4.721, 3.262, 1.476], [1.759, 10.194, 10.063], [0.275, 2.041, 8.11], [6.828, 1.045, 0.327], [2.342, 1.297, 5.773], [2.019, 10.092, 2.86], [10.053, 5.899, 1.01], [6.31, 9.295, 7.981], [4.566, 9.014, 1.12], [6.648, 4.382, 6.147], [9.838, 0.711, 1.87], [9.095, 5.747, 4.278], [6.138, 9.526, 5.179], [3.544, 3.956, 7.095], [6.19, 3.411, 9.243], [1.393, 6.501, 6.742], [7.12, 2.004, 3.889], [8.986, 0.169, 9.158], [0.009, 7.666, 8.738], [6.592, 7.248, 2.599], [8.427, 7.317, 6.3], [10.18, 3.108, 3.194], [9.776, 1.176, 5.442], [7.403, 1.525, 7.021]], "O": [[6.706, 8.779, 3.571], [1.274, 6.442, 4.946], [1.025, 4.911, 0.451], [5.822, 0.702, 4.265], [5.35, 2.233, 0.118], [7.929, 5.632, 5.797], [9.164, 9.696, 2.893], [9.048, 1.262, 7.674], [4.461, 8.962, 5.288], [9.551, 6.885, 10.122], [7.765, 8.038, 1.417], [1.443, 3.771, 3.056], [3.744, 9.878, 2.458], [7.799, 5.875, 3.001], [2.675, 7.723, 7.018], [4.92, 4.71, 6.294], [9.027, 8.856, 8.858], [10.276, 1.431, 3.712], [4.506, 8.98, 7.999], [4.362, 2.536, 3.064], [7.054, 8.349, 6.523], [8.693, 0.135, 0.541], [10.026, 3.566, 8.95], [10.093, 2.457, 1.399], [5.332, 7.29, 1.043], [8.367, 3.388, 3.183], [6.877, 3.19, 7.517], [2.828, 7.065, 2.656], [6.007, 10.001, 1.045], [3.367, 4.917, 4.2], [6.172, 5.129, 9.737], [1.098, 0.017, 1.411], [3.016, 2.902, 0.606], [6.593, 7.71, 9.24], [8.743, 4.681, 0.965], [6.274, 3.424, 4.668], [10.176, 4.358, 4.618], [3.764, 4.88, 1.719], [4.036, 6.574, 9.262], [10.394, 6.357, 2.628], [3.027, 0.845, 9.404], [7.44, 1.181, 2.31], [3.229, 8.954, 0.055], [6.221, 4.075, 1.813], [10.032, 7.159, 7.056], [0.335, 0.777, 9.351], [7.672, 2.55, 10.036], [1.998, 3.113, 8.615], [1.24, 6.19, 8.545], [2.013, 4.755, 6.541], [0.978, 8.866, 3.703], [5.338, 6.379, 3.469], [6.303, 0.196, 6.686], [0.756, 1.884, 6.351], [1.363, 8.715, 9.086], [8.124, 1.755, 5.36], [2.567, 0.807, 4.103], [4.371, 3.265, 8.568], [2.649, 10.326, 6.69], [9.743, 9.857, 5.544], [7.057, 0.18, 9.057], [3.46, 2.659, 5.815], [9.153, 7.56, 4.611]], "Si": [[7.661, 4.456, 2.212], [9.792, 9.022, 4.208], [3.302, 2.38, 9.493], [3.59, 9.043, 6.615], [5.496, 6.587, 9.905], [3.913, 5.929, 3.001]]}}, "structure_relaxed_by_dft": {"cubic_cell_side_angstrom": 10.396, "positions_angstrom": {"Al": [[3.056, 7.977, 8.915], [9.192, 3.17, 0.055], [1.074, 4.563, 9.074], [8.112, 8.001, 10.122], [1.571, 4.634, 4.732], [1.297, 7.151, 3.4], [4.272, 0.822, 3.486], [4.511, 3.604, 4.665], [2.148, 4.1, 1.527], [7.437, 9.705, 2.156], [4.705, 3.265, 1.48], [1.766, 10.166, 10.038], [0.295, 2.04, 8.089], [6.811, 1.047, 0.324], [2.342, 1.297, 5.761], [2.024, 10.06, 2.857], [10.03, 5.891, 1.007], [6.286, 9.278, 7.957], [4.553, 8.987, 1.114], [6.64, 4.379, 6.135], [9.833, 0.696, 1.86], [9.091, 5.735, 4.273], [6.112, 9.502, 5.161], [3.533, 3.949, 7.098], [6.19, 3.417, 9.216], [1.38, 6.476, 6.726], [7.092, 1.998, 3.878], [8.974, 0.176, 9.125], [0.007, 7.652, 8.71], [6.588, 7.227, 2.608], [8.403, 7.305, 6.289], [10.154, 3.084, 3.19], [9.744, 1.181, 5.452], [7.373, 1.507, 7.02]], "O": [[6.69, 8.765, 3.562], [1.244, 6.41, 4.935], [1.021, 4.897, 0.45], [5.799, 0.705, 4.26], [5.313, 2.229, 0.108], [7.92, 5.619, 5.792], [9.133, 9.682, 2.884], [9.042, 1.265, 7.64], [4.44, 8.925, 5.261], [9.535, 6.886, 10.102], [7.755, 8.003, 1.421], [1.437, 3.749, 3.055], [3.747, 9.869, 2.443], [7.782, 5.852, 3.011], [2.661, 7.692, 6.997], [4.908, 4.7, 6.285], [9.0, 8.842, 8.818], [10.252, 1.411, 3.71], [4.488, 8.953, 7.98], [4.351, 2.548, 3.068], [7.028, 8.333, 6.506], [8.669, 0.126, 0.536], [10.017, 3.554, 8.927], [10.072, 2.44, 1.392], [5.316, 7.267, 1.047], [8.348, 3.358, 3.163], [6.87, 3.183, 7.498], [2.821, 7.072, 2.656], [5.999, 9.958, 0.999], [3.348, 4.912, 4.194], [6.191, 5.135, 9.701], [1.102, 10.392, 1.405], [3.011, 2.893, 0.62], [6.57, 7.723, 9.224], [8.73, 4.671, 0.962], [6.266, 3.429, 4.652], [10.142, 4.323, 4.62], [3.75, 4.882, 1.713], [4.026, 6.545, 9.232], [10.364, 6.33, 2.632], [3.041, 0.833, 9.39], [7.375, 1.178, 2.288], [3.214, 8.917, 0.056], [6.205, 4.077, 1.785], [10.006, 7.137, 7.036], [0.341, 0.781, 9.334], [7.649, 2.555, 10.022], [2.026, 3.101, 8.596], [1.241, 6.183, 8.535], [2.003, 4.738, 6.532], [0.969, 8.848, 3.699], [5.332, 6.364, 3.474], [6.261, 0.196, 6.662], [0.76, 1.892, 6.332], [1.353, 8.706, 9.053], [8.09, 1.737, 5.349], [2.562, 0.804, 4.092], [4.387, 3.274, 8.556], [2.627, 10.294, 6.671], [9.715, 9.838, 5.549], [7.046, 0.218, 9.005], [3.46, 2.654, 5.812], [9.122, 7.547, 4.6]], "Si": [[7.644, 4.441, 2.207], [9.762, 9.009, 4.205], [3.345, 2.364, 9.493], [3.573, 9.011, 6.591], [5.488, 6.58, 9.88], [3.903, 5.928, 2.999]]}}, "run_times": ["melt and quench on the learned potential PET-MAD-S 1.6 (with VASP's single points, to correct its pressure), 6 runs (103 atoms): 5,962 to 10,092 s each on 4 vCPUs (AMD EPYC).", "r²SCAN+rVV10 relaxation in VASP, 6 runs (103 atoms): 171 to 419 s each on 16 vCPUs (AMD EPYC, Intel Xeon).", "r²SCAN response to a field in VASP, 4 runs (103 atoms): 480 to 955 s each on 16 vCPUs (AMD EPYC, Intel Xeon).", "r²SCAN+rVV10 force constants in VASP, 4 runs (103 atoms): 347 to 549 s each on 16 vCPUs (AMD EPYC, Intel Xeon).", "r²SCAN+rVV10 elastic constants in VASP, 6 runs (103 atoms): 392 to 1,316 s each on 16 vCPUs (AMD EPYC, Intel Xeon).", "HSE06 levels in VASP, 4 runs (103 atoms): 122 to 162 s each on 16 vCPUs (AMD EPYC).", "r²SCAN optical spectrum in VASP, 4 runs (103 atoms): 324 to 631 s each on 16 vCPUs (AMD EPYC).", "r²SCAN response to a field in VASP (again, by damped steps, as the Born charges had missed their sum rule) (103 atoms): 1,265 s on 16 vCPUs (AMD EPYC)."]}